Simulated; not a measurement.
{"formula": "Er3Au3Sb4", "space_group": "I-43d", "property": "lattice thermal conductivity", "of": {"temperature_K": 300}, "method": {"name": "the phonons' Boltzmann equation with three-phonon, four-phonon and isotope scattering, and wave-like tunnelling between branches, on forces from r²SCAN", "program": "Our DFT code, phono3py 4.13 and FourPhonon 1.3, with our own scripts for the force constants and the isotopes' scattering", "known_error": "In our test of r²SCAN near 300 K on 44 crystals that are bonded in three dimensions, it lay typically 13% above single crystals' measured values and 50% above polycrystals', and one in ten was off by a factor of 2. Our tests used an earlier version of our scripts."}, "notes": ["The crystal is taken as perfectly ordered, and any mixing of its elements on one kind of site, as in a solid solution, would usually lower the conductivity, and greatly if their masses differ widely.", "The conductivity is a mean over directions, for the perfect lattice as it is at 0 K, whether or not that survives to this temperature.", "The force constants were fitted to the forces in 50 randomly displaced supercells, with Born charges found by perturbation theory in our DFT code with r²SCAN.", "The strongest bonds set the cubic forces' share, which says little of a loosely held atom.", "The carriers' medians are weighted by the heat that each mode carries, and that of the free path needn't be the product of the other two. These medians follow whichever modes still carry the heat, so more scattering can raise them.", "Branches are counted from the lowest at each wavevector.", "The phonons' mesh has 343 wavevectors, and a listed mode's share of the heat is that of all its equivalent wavevectors together. The modes nearest Γ also stand for the longer waves that the mesh misses, so their shares, and those of the lowest frequencies, depend on the mesh.", "Tunnelling between branches is in the conductivity, and is left out of the shares of the heat and of the medians.", "The 4f levels of Er, which scatter phonons and hold heat in a real crystal, are left out.", "Wavevectors q are in the reciprocal axes of the conventional cell.", "Our tests of these vibrations against measurement had no crystal with a partly filled 4f shell in the core.", "The values leave out spin–orbit coupling.", "The remaining notes are on the crystal's structure and ground state.", "Er is calculated as trivalent, with its 4f electrons held in the core, so their moment and levels are left out. Its PAW file is pslibrary's, regenerated with an added f projector that was set by agreement with VASP.", "With spin–orbit coupling a gap in r²SCAN is usually too narrow, so it needn't be nearer the real one than the gap without.", "The ground state's values with spin–orbit coupling are our DFT code's without it, plus the changes that VASP finds in r²SCAN, since our DFT code can't add it with our PAW files that hold 4f electrons in the core."], "caution": "The crystal's structure or ground state is in some doubt; see the notes after the results.", "values": {"conductivity_W_per_m_K": 1.2, "isotopically_pure_conductivity_W_per_m_K": 1.2, "conductivity_in_100_nm_grains_W_per_m_K": 0.8, "frequency_below_which_heat_is_carried_in_100_nm_grains_cm-1": {"50%": 31, "90%": 88}, "percent_of_heat_by_the_lowest_three_branches_in_100_nm_grains": 72, "lattice_thermal_diffusivity_mm2_per_s": 0.72, "isochoric_heat_capacity_MJ_per_m3_K": 1.7, "heat_carriers": {"median_free_path_nm": null, "median_speed_km_per_s": 1.8, "median_lifetime_ps": null, "percent_of_heat_capacity_that_carries_half_the_heat": null}, "frequency_below_which_heat_is_carried_cm-1": {"50%": 25, "90%": 69}, "percent_of_heat_by_frequency_cm-1": {"0 to 20": 31, "20 to 30": 31, "30 to 40": 15, "40 to 50": 8, "50 to 60": 2, "60 to 70": 4, "70 to 80": 2, "80 to 90": 2, "90 to 100": 1, "over 100": 5}, "percent_of_heat_by_branch": {"1": 31, "2": 26, "3": 26, "4": 1, "5": 1, "6": 1, "7 to 60": 15}, "modes_that_carry_the_most_heat": [{"branch": 1, "at": "q = (1/7, 1/7, 0)", "equivalent_wavevectors": 12, "frequency_cm-1": 13, "speed_km_per_s": 1.8, "lifetime_ps": null, "percent_of_heat": null}, {"branch": 3, "at": "q = (1/7, 1/7, 0)", "equivalent_wavevectors": 12, "frequency_cm-1": 25, "speed_km_per_s": 3.4, "lifetime_ps": null, "percent_of_heat": null}, {"branch": 2, "at": "q = (1/7, 1/7, 0)", "equivalent_wavevectors": 12, "frequency_cm-1": 14, "speed_km_per_s": 2.0, "lifetime_ps": null, "percent_of_heat": null}, {"branch": 3, "at": "q = (2/7, 1/7, 1/7)", "equivalent_wavevectors": 24, "frequency_cm-1": 41, "speed_km_per_s": 2.6, "lifetime_ps": null, "percent_of_heat": null}, {"branch": 2, "at": "q = (2/7, 1/7, 1/7)", "equivalent_wavevectors": 24, "frequency_cm-1": 22, "speed_km_per_s": 1.7, "lifetime_ps": null, "percent_of_heat": null}, {"branch": 3, "at": "q = (2/7, 0, 0)", "equivalent_wavevectors": 6, "frequency_cm-1": 34, "speed_km_per_s": 3.2, "lifetime_ps": null, "percent_of_heat": null}, {"branch": 1, "at": "q = (2/7, 1/7, 1/7)", "equivalent_wavevectors": 24, "frequency_cm-1": 22, "speed_km_per_s": 1.6, "lifetime_ps": null, "percent_of_heat": null}, {"branch": 2, "at": "q = (3/7, 2/7, 1/7)", "equivalent_wavevectors": 48, "frequency_cm-1": 32, "speed_km_per_s": 1.3, "lifetime_ps": null, "percent_of_heat": null}], "heat_capacity_weighted_anharmonic_linewidth_percent_of_frequency": 1.7, "cubic_forces_at_classical_thermal_displacements_percent_of_harmonic": 20, "four_phonon_percent_of_heat_carrying_phonons_scattering": 5, "tunnelling_percent_of_conductivity": 9}, "structure": {"cell": {"a": 9.832}, "sites": [["Er", "12a", 0.375, 0, 0.25], ["Au", "12b", 0.875, 0, 0.25], ["Sb", "16c", 0.0881, 0.0881, 0.0881]], "relaxed_in": "r²SCAN", "starting_structure": "a calculated one from the Materials Project"}, "ground_state": {"method": "r²SCAN", "program": "our DFT code", "energy_above_hull_meV_per_atom": 0, "magnetic_order_without_4f_moments": "none"}, "notes_on_the_results": {"notes": ["The isotopes' scattering is by Tamura's formula, with each atom's density of modes from our own sum over 16,666 wavevectors, in place of phono3py's widths. The Boltzmann equation's time includes two further solutions that were made as checks.", "The conductivity may not be converged, since the mesh of phonons has only 343 wavevectors.", "In a piezoelectric crystal single modes' lifetimes are sensitive to the dynamical quadrupoles, which are left out. So the listed modes have no lifetimes or shares of the heat, and only the speed is given for the carriers.", "The conductivity would be 5% higher without four-phonon scattering, and 1% higher in the relaxation-time approximation.", "Our own correction for the longest sound waves, which phono3py's mesh samples poorly, gives 19% of the conductivity.", "The grains' walls are taken to scatter every phonon. The conductivity in grains includes 0.11 W/(m K) of tunnelling, which was calculated again with the walls' scattering added to the modes' widths.", "Tunnelling isn't calculated again for the mean values without four-phonon scattering and with one isotope of each element, but is held at 0.11 W/(m K).", "By the fitted force constants, the lowest optical mode at Γ is 49 cm⁻¹, with 54% of its kinetic energy on Au, 35% on Er and 11% on Sb; and the lowest mode of the waves that double the cell, at N, is 38 cm⁻¹, moving the atoms mostly across the wavevector, with 46% of its kinetic energy on Au, 34% on Er and 19% on Sb. Under 40 cm⁻¹ the fit can be off by tens of cm⁻¹, and can hide a weak instability. A mode can be low because its atoms are heavy, so these shares needn't show which atom is held most loosely.", "A separate calculation of its harmonic spectrum, by frozen waves, found no imaginary mode at its own wavevectors.", "The remaining notes are on the crystal's structure and ground state.", "The ground state's band edges weren't searched for again with spin–orbit coupling, so its gap with that may be too wide.", "Without spin–orbit coupling, a narrow gap in r²SCAN of a compound of Sb, Te, Hg or Tl can be too wide as well as too narrow."]}, "run_times": {"this_property": ["Drawing of randomly displaced supercells: 2 s on 4 vCPUs (AMD EPYC).", "Our DFT code, r²SCAN single point, 54 runs: from 15 s (60 atoms, 4 k-points) to 2.1 min (100 atoms, 4 k-points) on 16 vCPUs, summing to 35 min.", "Our DFT code, r²SCAN DFPT permittivity and Born charges with their ground state (20 atoms, 4×4×4 k-mesh, 8×8×8 k-mesh for the field's response in a reduced basis): 5.6 min on 16 vCPUs (AMD EPYC).", "phono3py and FourPhonon, phonon Boltzmann transport with three-phonon scattering and randomly sampled four-phonon processes, after a fit of force constants to given forces (20 atoms, 343 three-phonon q-points): 2.5 min on 16 vCPUs (Intel Xeon).", "Together these used 11 vCPU-hours."]}}